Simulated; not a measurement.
{"property": "hyperfine couplings of a paramagnetic defect, as ESR and ENDOR would see them", "host": "hexagonal La₂O₃", "formula": "La2O3", "defect": "Bi on a site of La", "symbol": "Bi_La", "charge": 1, "spin_S": "1/2", "method": "Every coupling is calculated by DFT, and not measured, in the plane-wave PAW program VASP 6.6.1 (a patched build), with the tensors as in Szász, Hornos, Marsman and Gali (Phys. Rev. B 88, 075202). Each is under its method's name: the screened hybrid HSE06; DD-PBE0, an unscreened hybrid with a share of 1/ε∞ = 0.225 of exact exchange (with ε∞ from r²SCAN in our DFT code); the meta-GGA r²SCAN; or the GGA PBEsol. With less exact exchange a trapped carrier tends to spread further. The cell has 120 sites, on r²SCAN's lattice from our DFT code, with the Γ point alone, a cutoff of 400 eV and the PAW files Bi_d, La_GW and O. The starting structure and the spin came from an earlier search over sites, shapes and spins, in r²SCAN and HSE06 in our DFT code. HSE06 relaxed it at that spin, aiming at forces under 0.05 eV/Å. Each method was then made self-consistent at that one structure and spin, from HSE06's orbitals. The contact term includes VASP's perturbative term for the core's polarisation at O, which VASP finds with a GGA's potential in every method. It leaves out the frozen core's polarisation at Bi and La. No quadrupole coupling is given for Bi and La, as the field gradient there depends too much on the PAW file or on spin–orbit coupling. The calculation is scalar-relativistic, with no spin–orbit coupling, and so has no g shift and no orbital term. It has no vibrations either. Nuclear spins, moments and abundances are from EasySpin's table, after Stone (IAEA INDC(NDS)-0658 and 0650).", "lab_check": "For nuclei other than transition-metal guests' own, the method passed its check against 73 measured couplings of 45 centres: HSE06's median error in a coupling's size was 7%, with 65 within 30%. DD-PBE0's was 7%, r²SCAN's 10% and PBEsol's 19%. HSE06's median error in 16 measured quadrupole couplings' sizes was 8%, and 58 of 71 centres had the point group of their source's model. Signs weren't checked, and many of the measured values were read from abstracts or from others' tables. Another 8 measured centres have no finished calculation.", "known_error": "In tests in HSE06 on a few centres, the largest coupling of the atom with the most spin changed by up to 7% in a cell twice as large (5 centres, in SiC, AlN, Si₃N₄ and HfO₂), by up to 3% with a higher cutoff and finer grids (9 centres), and by under 1% when relaxed further (10). In the first two of those tests, weaker couplings changed by up to 11% and 6%. All of those were at the Γ point. For five more centres in smaller cells of InGaZnO₄, In₂O₃ and ZnO, three of them at a mean-value point, the higher cutoff and finer grids changed none by over 4%. In narrower gaps the spin reaches further, and the errors are larger: for Se⁺ in Si, in PBEsol, 512 sites on a mesh changed the nearest Si's coupling by about 20%, and a weaker one by over a factor of two. Each PAW file was tested on a few small radicals or free ions, against all-electron X2C in PySCF in the same functional, with the coupling's operator by our own code. Each isotope below has VASP's error in a for the worst test with s-like spin, and for the worst with pure p or d spin, whose a comes from polarisation alone, where there was such a test. Those errors are percentages of the all-electron HSE06 value, and a positive one lies on the side away from zero. With p or d spin, much of r²SCAN's and PBEsol's difference from HSE06 in a is this error in the core's treatment, so b and the atoms' spins compare the functionals more fairly. The field gradients weren't tested in that way. Quadrupole couplings of B, Zn, Ga, Ge and In may be somewhat off. Searching 47 defects again, with three times the random moves, found a state that was over 0.1 eV lower at 5 of their 154 stable charges (3%), all in oxides.", "definitions": "Couplings are for H = S·A·I, with the state's whole spin S, and include the sign of the isotope's magnetic moment. The isotropic part a is the contact term. The axial part b is half of the dipolar principal value of largest size, so an axial tensor has a + 2b along its axis and a − b across it. At g = 2, 28.0 MHz splits a line by 1 mT. Vzz is the electric field gradient's principal value of largest size, and η is |Vxx − Vyy|/|Vzz|. In the methods other than HSE06, b and Vzz are from the principal values whose axes lie nearest to HSE06's. An atom's spin is the net spin, in electrons, of all the space that is nearer to it than to any other atom, so a vacancy's is shared among its neighbours. The parts by angular momentum are those within its PAW sphere, which misses much of a diffuse orbital and can take in some of a neighbour's. Places are in Å from the defect's middle. They and the axes are in the Cartesian frame of the primitive cell below. A small v is a vacancy.", "notes": ["In the search this charge was never the lowest, at any Fermi level in the gap, so it would be seen only out of equilibrium, as after light or irradiation."], "structure_in_HSE06": {"in_words": "One Bi lies on a 7-fold site of La, with 4 O at 2.13 to 2.14 Å.", "atoms_as_element_x_y_z_spin": ["Bi 0.00 0.00 0.00 0.19", "O -1.83 1.03 -0.37 0.19", "O 1.83 1.03 -0.37 0.19", "O 0.00 -2.11 -0.35 0.19", "O 0.00 -0.02 -2.14 0.00", "O 0.00 2.38 1.78 0.06", "O 2.14 -1.24 1.80 0.06", "O -2.14 -1.24 1.80 0.06", "La 1.98 1.12 -2.96 0.00", "La -1.98 1.12 -2.96 0.00", "La 0.00 -2.30 -2.96 0.00"]}, "spin_on_all_atoms_by_element": {"HSE06": {"Bi": 0.19, "La": 0.0, "O": 0.8}, "DD-PBE0": {"Bi": 0.19, "La": 0.0, "O": 0.8}, "r²SCAN": {"Bi": 0.18, "La": 0.01, "O": 0.81}, "PBEsol": {"Bi": 0.17, "La": 0.02, "O": 0.81}}, "isotopes": {"²⁰⁹Bi": {"I": "9/2", "γ/2π_MHz/T": 6.962, "Q_barn": -0.516, "natural_abundance_percent": 100.0, "tests_on_radicals": {"with s-like spin": {"all_electron_a_in_HSE06_MHz": 4787, "VASP's_error_percent": {"HSE06": 11, "r²SCAN": 16, "PBEsol": 15}}, "with pure p spin": {"all_electron_a_in_HSE06_MHz": -1416, "VASP's_error_percent": {"HSE06": 11, "r²SCAN": 11, "PBEsol": 9}}, "VASP's_error_in_b_in_HSE06_percent": 3}}, "¹⁷O": {"I": "5/2", "γ/2π_MHz/T": -5.774, "Q_barn": -0.0256, "natural_abundance_percent": 0.038, "tests_on_radicals": {"with s-like spin": {"all_electron_a_in_HSE06_MHz": -275, "VASP's_error_percent": {"HSE06": 3, "r²SCAN": 15, "PBEsol": 6}}, "with pure p spin": {"all_electron_a_in_HSE06_MHz": -58.8, "VASP's_error_percent": {"HSE06": 5, "r²SCAN": 69, "PBEsol": 19}}, "VASP's_error_in_b_in_HSE06_percent": 2}}, "¹³⁹La": {"I": "7/2", "γ/2π_MHz/T": 6.061, "Q_barn": 0.2, "natural_abundance_percent": 99.91, "tests_on_radicals": {"with pure d spin": "none", "with s-like spin": {"all_electron_a_in_HSE06_MHz": 2920, "VASP's_error_percent": {"HSE06": -8, "r²SCAN": -11, "PBEsol": -17}}, "VASP's_error_in_b_in_HSE06_percent": -2}}}, "about_the_shells": "No symmetry was imposed on the runs. The approximate point group has those of the crystal's operations that keep the nearby atoms within 0.07 Å (0.2 Å in a flexible network, if its bonds match), and the main spins and their couplings within 15%, in HSE06 or on a mesh if one was run. Spins and tensors are averaged over it, since the supercell and its k-point often have less symmetry than the defect. Where they split like nuclei by more than that, the group found is too low. A shell is the nuclei of one element that lie about as far from the defect's middle and whose principal values match within about 5% of the largest, by symmetry or by chance. Its values are their mean, and its place, neighbours and axis are those of one of them. Only the defect's own atoms, those with the most spin and the most strongly coupled are given, and none that lies nearly as close to the defect's image in the next cell. The values are for one frozen structure, whose spin can be gathered on fewer atoms than ESR finds. A real centre that hops or tunnels between like distortions shows their average, and one on another of the host's sites may differ.", "approximate_point_group": "C3v", "shells": [{"nucleus": "²⁰⁹Bi", "count": 1, "role": "the defect's own", "place_Å": "0.00 0.00 0.00", "from_the_nearest_atom_with_the_most_spin_Å": 2.13, "neighbours": "4 O at 2.13 to 2.14 Å", "spin_on_each_atom": {"HSE06": 0.193, "DD-PBE0": 0.192, "r²SCAN": 0.178, "PBEsol": 0.166}, "spin_in_its_sphere_in_HSE06": {"s": 0.149, "p": 0.004, "d": 0.006}, "isotropic_a_MHz": {"HSE06": 16694, "DD-PBE0": 16566, "r²SCAN": 15436, "PBEsol": 13889}, "axial_b_MHz": {"HSE06": 161, "DD-PBE0": 155, "r²SCAN": 128, "PBEsol": 91.6}, "principal_values_in_HSE06_MHz": [17016, 16533, 16533], "axis_of_b_in_HSE06": "0.00 0.00 1.00"}, {"nucleus": "¹⁷O", "count": 3, "role": "the one with the most spin in HSE06", "place_Å": "0.00 -2.11 -0.35", "neighbours": "1 Bi at 2.14 Å and 3 La at 2.48 to 2.61 Å", "spin_on_each_atom": {"HSE06": 0.194, "DD-PBE0": 0.191, "r²SCAN": 0.166, "PBEsol": 0.149}, "spin_in_its_sphere_in_HSE06": {"s": 0.005, "p": 0.168}, "isotropic_a_MHz": {"HSE06": -32.9, "DD-PBE0": -31.4, "r²SCAN": -35.4, "PBEsol": -20.0}, "core's_part_of_a_in_HSE06_MHz": 27.4, "axial_b_MHz": {"HSE06": -31.9, "DD-PBE0": -31.3, "r²SCAN": -26.7, "PBEsol": -22.7}, "principal_values_in_HSE06_MHz": [-96.6, -1.44, -0.69], "axis_of_b_in_HSE06": "0.00 0.93 0.37", "quadrupole_coupling_eQVzz/h_MHz": {"HSE06": -6.24, "DD-PBE0": -6.15, "r²SCAN": -5.52, "PBEsol": -5.0}, "η_in_HSE06": 0.0}, {"nucleus": "¹⁷O", "count": 3, "place_Å": "2.14 -1.24 1.80", "from_the_nearest_atom_with_the_most_spin_Å": 3.15, "neighbours": "5 La at 2.53 to 2.77 Å", "spin_on_each_atom": {"HSE06": 0.057, "DD-PBE0": 0.059, "r²SCAN": 0.077, "PBEsol": 0.082}, "spin_in_its_sphere_in_HSE06": {"s": 0.001, "p": 0.05}, "isotropic_a_MHz": {"HSE06": -8.98, "DD-PBE0": -8.67, "r²SCAN": -13.1, "PBEsol": -6.59}, "core's_part_of_a_in_HSE06_MHz": 8.02, "axial_b_MHz": {"HSE06": -9.28, "DD-PBE0": -9.54, "r²SCAN": -12.0, "PBEsol": -11.7}, "principal_values_in_HSE06_MHz": [-27.5, 0.4, 0.2], "axis_of_b_in_HSE06": "0.81 -0.47 0.34", "quadrupole_coupling_eQVzz/h_MHz": {"HSE06": -1.04, "DD-PBE0": -1.07, "r²SCAN": -1.3, "PBEsol": -1.31}, "η_in_HSE06": 0.66}, {"nucleus": "¹³⁹La", "count": 3, "place_Å": "0.00 4.49 3.24", "from_the_nearest_atom_with_the_most_spin_Å": 5.32, "neighbours": "7 O at 2.38 to 2.75 Å", "spin_on_each_atom": {"HSE06": 0.002, "DD-PBE0": 0.002, "r²SCAN": 0.003, "PBEsol": 0.004}, "spin_in_its_sphere_in_HSE06": {"p": 0.001}, "isotropic_a_MHz": {"HSE06": 8.05, "DD-PBE0": 8.5, "r²SCAN": 13.8, "PBEsol": 11.3}, "axial_b_MHz": {"HSE06": 3.29, "DD-PBE0": 3.44, "r²SCAN": 4.98, "PBEsol": 5.79}, "principal_values_in_HSE06_MHz": [14.6, 4.77, 4.74], "axis_of_b_in_HSE06": "0.00 0.80 0.60"}, {"nucleus": "¹³⁹La", "count": 3, "place_Å": "-3.93 -2.30 -2.88", "from_the_nearest_atom_with_the_most_spin_Å": 4.67, "neighbours": "7 O at 2.37 to 2.77 Å", "spin_on_each_atom": {"HSE06": 0.0, "DD-PBE0": 0.0, "r²SCAN": 0.001, "PBEsol": 0.001}, "isotropic_a_MHz": {"HSE06": 11.0, "DD-PBE0": 11.3, "r²SCAN": 13.1, "PBEsol": 15.9}, "axial_b_MHz": {"HSE06": 0.46, "DD-PBE0": 0.47, "r²SCAN": 0.73, "PBEsol": 1.03}, "principal_values_in_HSE06_MHz": [11.9, 10.5, 10.5], "axis_of_b_in_HSE06": "0.63 0.36 0.69"}, {"nucleus": "¹⁷O", "count": 1, "place_Å": "0.00 -0.02 -2.14", "from_the_nearest_atom_with_the_most_spin_Å": 2.75, "neighbours": "1 Bi at 2.14 Å and 3 La at 2.42 to 2.43 Å", "spin_on_each_atom": {"HSE06": -0.002, "DD-PBE0": 0.0, "r²SCAN": 0.002, "PBEsol": 0.01}, "spin_in_its_sphere_in_HSE06": {"s": -0.001, "p": -0.001}, "isotropic_a_MHz": {"HSE06": 5.41, "DD-PBE0": 5.03, "r²SCAN": 4.1, "PBEsol": 1.81}, "core's_part_of_a_in_HSE06_MHz": -0.25, "axial_b_MHz": {"HSE06": -0.78, "DD-PBE0": -0.95, "r²SCAN": -1.12, "PBEsol": -1.97}, "principal_values_in_HSE06_MHz": [6.19, 6.19, 3.86], "axis_of_b_in_HSE06": "0.00 0.00 1.00", "quadrupole_coupling_eQVzz/h_MHz": {"HSE06": -3.84, "DD-PBE0": -3.82, "r²SCAN": -3.73, "PBEsol": -3.6}, "η_in_HSE06": 0.0}, {"nucleus": "¹³⁹La", "count": 3, "place_Å": "1.96 1.09 3.20", "from_the_nearest_atom_with_the_most_spin_Å": 3.58, "neighbours": "7 O at 2.35 to 2.74 Å", "spin_on_each_atom": {"HSE06": -0.003, "DD-PBE0": -0.003, "r²SCAN": -0.003, "PBEsol": -0.002}, "spin_in_its_sphere_in_HSE06": {"d": -0.001}, "isotropic_a_MHz": {"HSE06": -4.22, "DD-PBE0": -4.09, "r²SCAN": -5.21, "PBEsol": -3.64}, "axial_b_MHz": {"HSE06": 0.19, "DD-PBE0": 0.18, "r²SCAN": 0.2, "PBEsol": 0.05}, "principal_values_in_HSE06_MHz": [-4.46, -4.35, -3.85], "axis_of_b_in_HSE06": "0.77 0.45 -0.45"}, {"nucleus": "¹³⁹La", "count": 6, "place_Å": "2.01 -3.43 0.24", "from_the_nearest_atom_with_the_most_spin_Å": 2.48, "neighbours": "7 O at 2.35 to 2.71 Å", "spin_on_each_atom": {"HSE06": 0.001, "DD-PBE0": 0.001, "r²SCAN": 0.001, "PBEsol": 0.002}, "isotropic_a_MHz": {"HSE06": -0.47, "DD-PBE0": -0.34, "r²SCAN": -1.18, "PBEsol": -1.17}, "axial_b_MHz": {"HSE06": 1.36, "DD-PBE0": 1.35, "r²SCAN": 1.32, "PBEsol": 1.21}, "principal_values_in_HSE06_MHz": [2.25, -2.02, -1.63], "axis_of_b_in_HSE06": "0.96 -0.05 0.26"}], "agreement_between_methods": {"about": "Each is against HSE06. The overlap is 1 − Σ|s − s′|/Σ(|s| + |s′|) over all atoms, and is 1 where their spins are the same. The counts and the mean are over the shells above that have a principal value of 5 MHz or more in HSE06, and the mean is of the changes' sizes, in the principal value whose axis lies nearest to that of HSE06's largest. DD-PBE0 has nearly HSE06's share of exact exchange in this host, so their agreement is little test.", "DD-PBE0": {"overlap_of_the_atoms'_spins": 0.99, "shells_with_the_same_sign_of_a": "6 of 6", "same_strongest_shell": true, "mean_change_in_the_largest_principal_value_percent": 3}, "r²SCAN": {"overlap_of_the_atoms'_spins": 0.9, "shells_with_the_same_sign_of_a": "6 of 6", "same_strongest_shell": true, "mean_change_in_the_largest_principal_value_percent": 25}, "PBEsol": {"overlap_of_the_atoms'_spins": 0.84, "shells_with_the_same_sign_of_a": "6 of 6", "same_strongest_shell": true, "mean_change_in_the_largest_principal_value_percent": 34}}, "host_crystal": {"space_group": "P-3m1", "primitive_cell_Å": ["3.9352 0.0000 0.0000", "-1.9676 3.4080 0.0000", "0.0000 0.0000 6.1270"], "supercell_matrix": [[2, 4, 0], [2, -2, 0], [-1, -2, -2]], "nearest_image_Å": 13.6}, "run_times": ["a rough start in PBEsol or PBEsol+U, an HSE06 relaxation, and the couplings in HSE06 and then in the three other methods, in VASP (120 atoms): 6,255 s on 16 vCPUs (Intel Xeon)."]}